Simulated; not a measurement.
{"formula": "Nb2IrGa", "space_group": "Pmmm", "property": "electric field gradients and quadrupole couplings", "method": {"name": "r²SCAN", "program": "dft", "known_error": "These runs use's own PAW data, which differ from the ground state's."}, "notes": ["The gradients are for atoms at rest. Vzz is the tensor's principal value of largest size. A coupling is the size of eQVzz/h, for the isotope's tabulated quadrupole moment Q (Stone, IAEA, INDC(NDS)-0833, 2021).", "Spin–orbit coupling is left out, which can move the gradients at and beside Ir. In our tests it moved some heavy elements' by next to nothing, and Bi's in Bi₂Se₃ by over half."], "caution": "Some of these results are doubtful; see the notes after them.", "structure": {"cell": {"a": 2.855, "b": 4.054, "c": 5.514}, "sites": [["Nb", "2q", 0, 0, 0.2458], ["Ir", "1f", 0.5, 0.5, 0], ["Ga", "1h", 0.5, 0.5, 0.5]], "relaxed_in": "r²SCAN", "starting_structure": "a calculated one from the Alexandria database"}, "values": {"sites": {"Nb": {"Vzz_1e21_V_per_m2": -3.37, "asymmetry": 0.63, "isotope": "93Nb", "quadrupole_coupling_size_MHz": 26.1, "highest_NQR_line_MHz": 4.2}, "Ir": {"Vzz_1e21_V_per_m2": -14.5, "asymmetry": 0.3, "Vzz_axis": "along b", "isotope": "191Ir", "quadrupole_coupling_size_MHz": 287, "highest_NQR_line_MHz": 145}, "Ga": {"Vzz_1e21_V_per_m2": 6.16, "asymmetry": 1.0, "isotope": "69Ga", "quadrupole_coupling_size_MHz": 25.5, "highest_NQR_line_MHz": 14.7}}}, "ground_state": {"method": "r²SCAN", "program": "dft", "energy_above_hull_meV_per_atom": 62, "magnetic_order": "none"}, "notes_on_the_results": {"notes": ["By Löwdin's projections in the DFT code, Ir's d orbitals hold 7.89 electrons, and dxy + dx²−y² − (dxz + dyz)/2 − dz² is +0.03, with z along the axis of Vzz. These counts move charge from anions to cations, so they compare only between sites with like neighbours, and to about 0.03 electron. A positive imbalance makes Vzz more positive, but uneven p orbitals, which aren't counted, often outweigh it.", "The gradient at Ir is less sure than the known error says.", "At Nb and Ga, a coarser mesh of k-points may change the gradient by up to a quarter, or by 0.04 × 10²¹ V/m² where it is small.", "Where the asymmetry is near 1, Vzz's sign and axis say little."]}, "run_times": {"this_property": ["r²SCAN single point with electric field gradients (4 atoms, 15,660 k-points): 4.0 min on 4 vCPUs (Intel Xeon).", "r²SCAN single point with electric field gradients on a coarser k-mesh as a check (4 atoms, 6,160 k-points): 70 s on 4 vCPUs (Intel Xeon).", "r²SCAN single point (4 atoms, 3,240 k-points): 17 s on 4 vCPUs (AMD EPYC).", "Together these used 22 vCPU-minutes."]}}